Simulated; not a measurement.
{"formula": "Au2(SeO3)2(SeO4)", "space_group": "Cmc2_1", "property": "doping limits", "method": {"name": "r²SCAN+rVV10 supercells of the charged native defects, at one k-point, corrected for their size, and set against HSE06's band edges", "program": "VASP 6.6.1, with our DFT code for the band edges and the permittivity, and pydefect 0.10.1 for the correction", "known_error": "Where two crystals' limits differed by 0.75 eV or more, the one with the lower value had reached the higher measured carrier density in 26 of 26 p-type pairs, mostly against three oxides, and 36 of 47 n-type ones, and in wide gaps the limits can be too hopeful by 0.7 eV or more."}, "notes": ["A limit is the Fermi level at which the first of these native defects costs nothing, and says nothing of whether a dopant dissolves or is shallow.", "The remaining notes are on the crystal's structure and ground state.", "In our tests on compounds of Rh, Ir, Pd, Pt or Au with oxygen or a halogen, the gap in r²SCAN+rVV10 was typically 30 to 50% narrower than HSE06's, which may itself be too wide."], "structure": {"cell": {"a": 16.738, "b": 6.293, "c": 8.269}, "sites": [["Au", "8b", 0.1597, 0.0324, 0], ["Se", "4a", 0, 0.1351, 0.6558], ["Se", "8b", 0.1605, 0.4587, 0.3785], ["O", "4a", 0, 0.2349, 0.476], ["O", "4a", 0, 0.2897, 0.8111], ["O", "8b", 0.0793, 0.0362, 0.1783], ["O", "8b", 0.1533, 0.3461, 0.0219], ["O", "8b", 0.1698, 0.2776, 0.535], ["O", "8b", 0.2402, 0.0287, 0.8212]], "relaxed_in": "r²SCAN+rVV10", "starting_structure": "a measured one from the Crystallography Open Database"}, "values": {"host_band_gap_eV": 2.67, "p_type_limit_above_valence_band_eV": 0.56, "n_type_limit_below_conduction_band_eV": -1.17, "growth_for_these_limits": "the only one that competing phases leave"}, "ground_state": {"method": "r²SCAN+rVV10", "program": "our DFT code", "energy_above_hull_meV_per_atom": 8, "magnetic_order": "none"}, "notes_on_the_results": {"notes": ["The limits are from vacancies of Au, Se and O; the vacancy of a whole SeO₄ ion; interstitial Au, Se and O; the antisites O on Se, O on Au, Se on O, Se on Au and Au on O. Of the sites of O, only three were calculated. Net charges are in brackets, with any spin. With its electrons paired, each is taken at its usual charges, or, if it has none, at growing charges of both signs, up to one that is too great for it, and beyond 4 only as far as its ions' full charges lead. Unpaired electrons are tried where one of those states has a level for them. A listed state needn't be the defect's stable one anywhere in the gap, and at a high charge may include carriers that the host traps beside it. No molecular ion was calculated as an interstitial. The supercell has 90 atoms, and its images lie 10.4 Å apart. There, at one mean-value k-point, away from Γ, VASP relaxed 126 defect structures with PBEsol, and then, with r²SCAN+rVV10, each defect's best at each charge that it held. A relaxation stops, often at its first step in the second functional, once it is predicted to gain under 4 meV more in the first or 8 meV in the second, and that gain is counted. One that runs out of steps may have up to 50 meV left. The size correction (after Kumagai and Oba) uses a static permittivity of 4.3 to 8.4 by axis.", "Aligned by the mean electrostatic potential, HSE06's valence-band top lies 0.86 eV below r²SCAN+rVV10's, and its conduction-band bottom 0.47 eV above r²SCAN+rVV10's, whose gap is 1.34 eV with the supercell's settings. These values leave out spin–orbit coupling, which widens the ground state's gap by 0.08 eV. In compounds of Au, HSE06's gap may err either way, and the limits with it, which we haven't checked. The chemical potentials are bounded by the crystal's competing phases, calculated in our DFT code with r²SCAN+rVV10 at 0 K, and by O₂ at 1000 K and 1 bar, with free energies from CODATA and the NIST-JANAF tables. Any lower form of its own formula is ignored. These energies put the crystal 4 meV per atom above its competing phases of other formulas, which is within the functional's error, so it is taken as level with them, which narrows the chemical potentials' range or fixes them.", "p-type limit: 0.56 eV, counted from the valence-band top into the gap. With the Fermi level there, interstitial Au (2+, spin 1/2) costs nothing. This is with chemical potentials, counted from the elements at 0 K, of −0.43 eV for Au, −2.37 eV for Se and 0.00 eV for O, in equilibrium with solid Au₂O₃ from the Materials Project and solid Au₂(Se₂O₅)(SeO₃)₂ from the Materials Project. By these energies the crystal can't form from O₂ at 1000 K and 1 bar (−1.10 eV for O).", "In that growth, with the Fermi level at the valence-band top, the formation energies, in the order in which the donors would pin it, are −1.12 eV for interstitial Au (2+, spin 1/2), −0.51 eV for interstitial Au (+), −0.91 eV for interstitial Se (2+), −0.69 eV for Au on O (2+, spin 1/2), −1.03 eV for interstitial Au (3+), −0.62 eV for Se on O (2+), −0.78 eV for Au on O (3+), −0.64 eV for Se on O (3+, spin 1/2), −0.01 eV for Au on O (+), 0.21 eV for the O vacancy (2+), 0.74 eV for the SeO₄ vacancy (2+), 1.59 eV for interstitial Se (4+), 0.55 eV for Se on Au (+), 1.17 eV for the O vacancy (+, spin 1/2), 1.58 eV for the SeO₄ vacancy (+, spin 1/2) and 2.13 eV for O on Au (+). Where a defect costs more at a greater charge, by these energies it never takes that charge with the Fermi level in the gap. For Se on O (4+) there is only a rough estimate from PBEsol, by which it would pin the Fermi level later. Interstitial Au (2+, spin 1/2) has 3 O at 2.07 to 2.49 Å.", "n-type limit: −1.17 eV, counted from the conduction-band bottom into the gap, and so inside the band. Only with the Fermi level there would the Se vacancy (2−) cost nothing. This is in the same growth.", "In that growth, with the Fermi level at the conduction-band bottom, the formation energies, in the order in which the acceptors would pin it, are 2.35 eV for the Se vacancy (2−), 2.46 eV for the Au vacancy (2−, spin 1/2), 2.66 eV for O on Se (2−), 2.83 eV for interstitial O (2−), 3.09 eV for O on Au (2−, spin 1/2), 5.19 eV for O on Au (3−), 1.99 eV for the Se vacancy (−, spin 1/2), 2.21 eV for interstitial O (−, spin 1/2), 2.66 eV for O on Au (−), 2.88 eV for Au on O (−), 2.96 eV for the Au vacancy (−, spin 1) and 3.23 eV for O on Se (−, spin 1/2). Where a defect costs more at a greater charge, by these energies it never takes that charge with the Fermi level in the gap. For O on Se (4−) there is only a rough estimate from PBEsol, by which it would pin the Fermi level later. Around the Se vacancy (2−), its 3 nearest O (at first 1.72 Å away) move by up to 0.6 Å outwards and 0.5 Å inwards, and two O have formed a bond of 1.35 Å.", "Interstitial Se (6+), interstitial Se (3+), interstitial Se (5+), O on Se (2+), O on Se (+), O on Au (3+), O on Au (2+), Se on O (6+), Se on O (5+), Se on Au (5+), Se on Au (3+), Se on Au (4+) and Se on Au (2+) are left out, since each doesn't hold that charge here, and takes electrons from the valence band or from distant atoms. The Se vacancy (6−), the Se vacancy (4−), the Se vacancy (5−), the Se vacancy (3−), O on Se (6−), O on Se (5−), Se on O (2−), Se on O (−), Au on O (3−) and Au on O (2−) are left out, since each doesn't hold that charge here, and gives electrons to the conduction band or to distant atoms. Whether a defect holds a charge was tested only in PBEsol or r²SCAN, so a state that is left out might be held with the Fermi level between r²SCAN's band edge and HSE06's. Both limits lie beyond r²SCAN's own band edges, so such a state could pin the Fermi level sooner. One of the runs for O on Se (2−) gave no usable energy, so a cheaper form may have been missed. A hole or an electron in a wide orbital that is made of a band's own states is taken to move with that band's edge from r²SCAN to HSE06. The formation energies above include that change, which is 0.94 eV for O on Au (3−). Far inside a band, a charge state that wasn't calculated can form first. So may one that the defect doesn't hold at the band's edge. Such a limit can therefore be too hopeful, by up to about 1 eV."]}, "run_times": {"this_property": ["Our DFT code, r²SCAN single point (30 atoms, 24 k-points): 29 s on 4 vCPUs (AMD EPYC).", "Our DFT code, r²SCAN single point (30 atoms, 96 k-points): 18 s on 16 vCPUs (AMD EPYC).", "Our DFT code, r²SCAN single point with band energies (30 atoms, 24 k-points, bands at 49 k-points): 26 s on 16 vCPUs (AMD EPYC).", "Our DFT code, r²SCAN single point with band energies, 2 runs (30 atoms): 30 s (24 k-points, bands at 8 k-points) and 31 s (48 k-points, bands at 4 k-points) on 4 vCPUs.", "Our DFT code, HSE06 single point (30 atoms, 48 k-points): 2.3 min on 32 vCPUs (AMD EPYC).", "Our DFT code, r²SCAN DFPT Γ-point phonons, permittivity and Born charges with their ground state (30 atoms, 48 k-points, further k-points of its own for the field's response): 12 s on one H100 GPU.", "pydefect, finite-size charge corrections, 154 runs: 2 to 4 s each on 4 vCPUs, summing to 7.2 min.", "Its runs, timed or not, include those on the perfect crystal, and any on an element, but not those behind its hull of competing phases."]}}